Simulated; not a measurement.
{"film": "amorphous InGaZnO₄ of low density (5.53 g/cm³)", "defect": "one added H", "method": "Plane-wave PAW DFT in VASP 6.6.1, with the potentials In_d, Ga_d_GW, Zn, O and H, at 450 eV, in a periodic amorphous cell of about 72 metal atoms, made self-consistent at the one k-point (¼, ¼, ¼). Each run begins with a rough one in PBEsol, which in a charged cell gives a BRMIX warning, as it starts from neutral atoms. Every run is a single point at a structure that r²SCAN relaxed in our DFT code, in a cell that a learned potential had quenched. A defect's structure is a minimum from a search about one site. It needn't be the lowest there, nor its charge the stable one. The cell has one defect for about 100 O, and a uniform background cancels any charge. Its O are matched to the perfect film's by the least movement, which also names any vacant site, and a distance from the defect is from the nearest of that site and its H. r²SCAN and LAK are meta-GGAs, and HSE06 is a screened hybrid. A quadrupole coupling, as NMR sees it, is C_Q = eQV_zz/h, where V_zz is the largest principal value in size of the electric field gradient at the nucleus, with the atoms at rest and no spin. η is that tensor's asymmetry, from 0 to 1, and near 1 the sign of C_Q means little. Q is 2.85783 for ²H, −25.58 for ¹⁷O, 772 for ¹¹⁵In, 107 for ⁷¹Ga and 122 for ⁶⁷Zn, in mb (Pyykkö, Mol. Phys. 116, 1328, 2018), the last good to 8%. The cores are frozen, so their polarisation is left out. The atoms described are any H, any hydroxyl's O, the nearest metal to any H on metal and, where electrons are trapped, the nearby metal or pair of metals whose spheres gain most s electrons in r²SCAN. Beside an H, those must also match the metals that hold the electrons in our DFT code. If that leaves no O or no metal, the most changed one is added, which is that within 4 Å whose 1s level the defect moves most, up or down. In, Ga and Zn count as bonded to O within 2.65, 2.35 and 2.5 Å, and to H within 2.45, 2.2 and 2.25, and H to O within 1.3.", "film's_making": "The film is modelled by 8 cubic, periodic and stoichiometric cells of 168 atoms, with no surface and no hydrogen of their own. A learned potential cooled each from a melt, at 10 K/ps from 1,900 to 700 K, in a swollen box that it then released, which left it less dense, with wider voids. r²SCAN relaxed the cells to zero pressure, though a cube keeps a shear stress of about 1 GPa, and aged them: it put a vacancy (neutral, and +2) or a proton at each O, or a hydride beside each metal atom, relaxed, undid that and relaxed again, and kept any form that was over 0.04 eV lower with no O–O or metal–metal bond. A wider search can still find lower ones. A sputtered or ALD film isn't made so, and its structure may differ.", "known_errors": "Against PySCF's r²SCAN with all electrons in 11 small molecules, the gradients at In, Ga and Zn were on average 10 to 12% too small with the usual potentials, and 2 to 4% with semicore ones, which free the next s and p shells. With either they were about 4% too small at O, and 3% too large at H. In four cells of amorphous InGaZnO₄, semicore potentials raised In's by 10%, Ga's by 9% and Zn's by 4%. No value here is corrected for that. In five defects' cells with the usual potentials, a cutoff of 600 eV or four k-points moved an element's in r²SCAN by under 1% on average. No larger cell was tried, and no second code has repeated a film.", "lab_check": "Against seven measured couplings of Zn, Ga and O in crystalline oxides and hydroxides, r²SCAN's median miss was 20%, which misses our bar of 15%, LAK's 20% and HSE06's 18%. r²SCAN's were 20 to 26% too small at three Ga, 43% at the one Zn, and up to 17% too large at three O. With semicore potentials, which we tried afterwards, its median miss was 18%. We found none at In or H, or in a film.", "series": "Quadrupole couplings: added H atoms in amorphous InGaZnO₄ of low density (5.53 g/cm³)", "cell": {"name": "cell 3, site 129", "atoms_with_no_defect": "In24 Ga24 Zn24 O96", "side_Å": 13.13, "film's_density_g/cm³": 5.53}, "charge": "+1", "hydrogen_is": "a hydroxyl", "atoms_within_4_Å_of_the_defect_or_described_below,_by_their_numbers_in_this_cell,_xyz_in_Å": "H 168: 0.00 0.00 0.00; O 133: 0.62 -0.77 0.01; O 91: -0.87 1.46 -0.73; O 124: -0.16 0.62 2.13; In 10: 0.48 -1.39 2.08; Zn 57: 0.51 1.37 -2.16; In 21: 2.59 0.21 -0.24; Zn 67: 0.59 -1.85 -1.81; Ga 40: -2.67 0.82 -0.63; O 129: 1.93 -0.29 -2.24; Ga 29: 0.84 2.15 1.94; O 90: 2.45 1.74 1.22; O 98: -0.51 -1.04 -3.12; O 108: -1.67 -1.76 2.34; In 9: -2.09 0.26 2.77; Ga 27: -1.25 3.33 -0.29; O 115: 2.15 2.34 -1.64; O 117: -3.41 0.52 1.11; O 96: -3.19 -0.50 -1.70; O 136: 2.51 -0.73 2.55; O 101: 0.25 3.59 0.90; O 74: 1.46 -3.30 -1.04", "about_this_form": ["The film doesn't go back once this defect is undone, so its changes include a lasting rearrangement."], "nuclei": [{"nucleus": "²H of atom 168", "is": "a hydroxyl's H", "neighbours_(and_how_many_O_each_metal_has)": "nearest O at 0.986 and 1.85 Å; its O has Zn at 2.12 Å (4 O), In at 2.17 Å (5 O), In at 2.21 Å (6 O)", "C_Q_MHz": {"r²SCAN": 0.23, "LAK": 0.228, "HSE06": 0.231}, "η": {"r²SCAN": 0.04, "LAK": 0.04, "HSE06": 0.04}}, {"nucleus": "¹⁷O of atom 133", "is": "a hydroxyl's O", "neighbours_(and_how_many_O_each_metal_has)": "Zn at 2.12 Å (4 O), In at 2.17 Å (5 O), In at 2.21 Å (6 O); H at 0.986 Å", "from_the_defect_Å": 0.99, "in_the_perfect_film": "Zn at 2.04 Å (5 O), Zn at 2.06 Å (4 O), In at 2.07 Å (5 O), In at 2.10 Å (5 O)", "moved_from_there_Å": 0.38, "in_the_perfect_film_in_r²SCAN": {"C_Q_MHz": 4.52, "η": 0.06}, "C_Q_MHz": {"r²SCAN": -4.64, "LAK": -4.95, "HSE06": -4.63}, "η": {"r²SCAN": 0.38, "LAK": 0.38, "HSE06": 0.36}}, {"nucleus": "¹¹⁵In of atom 10", "is": "the most changed metal within 4 Å", "neighbours": "O at 2.01, 2.11, 2.17, 2.19 and 2.20 Å; nearest metal In at 3.13 Å", "from_the_defect_Å": 2.55, "in_the_perfect_film": "O at 2.00, 2.08, 2.10, 2.15 and 2.61 Å; nearest metal In at 3.11 Å", "moved_from_there_Å": 0.35, "in_the_perfect_film_in_r²SCAN": {"C_Q_MHz": 374, "η": 0.96}, "C_Q_MHz": {"r²SCAN": -328, "LAK": -326, "HSE06": -346}, "η": {"r²SCAN": 0.9, "LAK": 0.9, "HSE06": 0.92}}], "other_atoms_within_4_Å": {"columns": "the atom (and its neighbours), its distance from the defect in Å, C_Q in MHz in the perfect film in r²SCAN, the same here in r²SCAN, LAK and HSE06, and η here in r²SCAN", "rows": ["O 91 (Ga2Zn) 1.85 4.72 4.77 4.52 4.90 0.36", "O 124 (In2Ga) 2.22 6.22 5.57 5.21 5.75 0.64", "Zn 57 (4 O, was 5 O) 2.60 15.3 24.6 25.0 24.9 0.31", "In 21 (6 O, was 5 O) 2.61 196 187 184 194 0.42", "Zn 67 (4 O) 2.66 -35.8 -36.4 -36.5 -38.6 0.61", "Ga 40 (4 O) 2.87 -22.4 -25.0 -25.0 -26.3 0.56", "O 129 (InGaZn2, was Ga2Zn3) 2.97 1.04 -3.20 -3.08 -3.38 0.56", "Ga 29 (4 O) 3.02 17.4 19.6 19.5 20.2 0.63", "O 90 (In2Ga) 3.24 3.62 4.65 4.30 4.83 0.32", "O 98 (GaZn2, was GaZn3) 3.32 -1.75 4.31 4.04 4.48 0.60", "O 108 (In2Ga) 3.37 5.04 -4.99 -4.65 5.25 0.99", "In 9 (5 O) 3.48 -166 161 158 170 0.72", "Ga 27 (5 O) 3.57 10.5 8.6 8.6 8.8 0.53", "O 115 (In2Zn3, was InZn3) 3.58 -1.81 -2.17 -2.07 -2.17 0.48", "O 117 (InGaZn2) 3.62 2.53 -2.71 -2.62 -2.76 0.77", "O 96 (GaZn2) 3.65 -4.83 -5.00 -4.64 -5.22 0.95", "O 136 (In2Zn, was In3Zn) 3.65 5.28 5.37 5.11 5.53 0.16", "O 101 (Ga2Zn) 3.71 4.83 4.84 4.63 4.97 0.32", "O 74 (In2Zn) 3.76 4.97 5.01 4.59 5.29 0.29"]}, "run_times": ["r²SCAN ground state, with core levels and field gradients, in VASP, 2 runs (168 to 169 atoms): 464 to 896 s each on 16 vCPUs (AMD EPYC, Intel Xeon).", "LAK ground state, with core levels and field gradients, in VASP (169 atoms): 667 s on 16 vCPUs (Intel Xeon).", "HSE06 ground state, with core levels and field gradients, in VASP (169 atoms): 2,131 s on 16 vCPUs (Intel Xeon)."]}